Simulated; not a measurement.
{"material": "amorphous SiO₂/largely crystalline HfO₂ with an oxide layer of 75% U and 25% Be", "family": "dipole layers between amorphous silica and largely crystalline hafnia", "design": {"dopant": "Be", "codopant": "U", "share": 75}, "added_cations_1e14_per_cm2": {"Be": 1.81, "U": 5.44}, "method": "Learned potentials made this structure. NEP89 quenched the two films, and PET-MAD relaxed them, and then, with every mass set to 25 u, melted the middle of the stack at 5000 K, held it at 3200 K for 4.5 ps, cooled it to 1400 K in 9 ps and then to 100 K, and relaxed it. r²SCAN at 500 eV (PAW, Γ point, dipole correction) then relaxed it for up to 12 steps, towards 0.12 eV/Å. Atoms tagged 0 stayed where the potentials put them, and those tagged 2 moved as one body. The undoped stacks' and crystalline oxides' values were calculated beforehand in the DFT code, with the same PAW files. A threshold shift is the vacuum step of a blank, which is the same stack with a layer of HfO₂, less this stack's.", "check_against_measurements": "This method missed its check: for six elements, differences between mean shifts were 0.32 V off, where 0.25 was allowed and predicting no change gives 0.44. That supports a large change's direction, and not its size. The other quantities are unchecked. No measured shift was compared for Be. No measured shift was compared for U.", "limits": "There is no silicon channel, gate metal or fixed charge, and the layer was put at the interface by hand. The potentials have no explicit long-range electrostatics. PET-MAD's energies favour large dipoles more than r²SCAN's do, so it probably exaggerates differences between layers. The slab's free faces can set its gap. The melt's height is fixed by an assumed volume for each oxide, which the added thickness mostly repeats.", "note": "This is one small glass. Its step scatters from glass to glass by 0.6 to 1.2 V, depending on the layer, so only the mean of many is a prediction. A state's shares are as the DFT code divides it among the atoms, and another division would give other shares.", "zero_of_the_shifts": "The blank only adds HfO₂ to HfO₂, which should shift nothing, yet its vacuum step lies 0.26 ± 0.05 V from that of the stack with no layer, for an unknown cause. So the zero of these shifts is unsure by about that much, and those from the blank were mostly more negative than the measured ones. This layer's mean shift is negative from the blank and positive from the stack with no layer, so the calculation doesn't show which way it moves a threshold.", "threshold_shift_of_all_cells_V": {"mean": -0.044, "standard_error": 0.062, "cells": 123, "mean_from_the_stack_with_no_layer": 0.228}, "r2SCAN": {"vacuum_step_hafnia_less_silica_eV": -1.967, "slab_gap_eV": 1.492, "highest_filled_state_shares": {"O": 0.93, "Si": 0.03, "Hf": 0.0, "Be": 0.02, "U": 0.02}, "lowest_empty_state_shares": {"O": 0.15, "Si": 0.0, "Hf": 0.01, "Be": 0.0, "U": 0.84}, "threshold_shift_V": 0.359, "largest_force_left_eV_per_angstrom": 0.376, "dopants": {"Be": {"effective_coordination_number": 2.89, "oxygen_bond_angstrom": 1.535, "share_of_its_oxygens_on_Si": 0.8, "share_of_its_oxygens_on_Hf": 0.0}, "U": {"effective_coordination_number": 4.37, "oxygen_bond_angstrom": 2.011, "share_of_its_oxygens_on_Si": 0.29, "share_of_its_oxygens_on_Hf": 0.46}}, "Si_O_Si_bridges": 42, "oxygens_on_one_Si": 13, "O_O_bonds": 0}, "structure_from_the_learned_potentials": {"cell_angstrom": [10.5, 10.5, 30.0], "elements": "O O O Si O Si O Si O O O Si Si O Si O Si O O Si O O O Si Si O O O Si Si O Si O Si O Si O Si O Si O O Si O Si O O O O Si O O O O O O O O O O Si O Si O Si O O O O O Si O Hf Hf O Hf O O O O O O Hf O Hf Hf O Hf O Hf O O O O O Hf Hf Hf O O Hf O Hf O O O O Hf Hf O O O Hf O O O Hf O O Hf O O O Hf O O O O O O Hf O Hf O O O Hf O O Hf O O Hf O Be O O U O U O O O O O O O U U U O O O O O O O O Be O U O", "tags": "1110100110100011111010010000001110010101011001001011010100111100100011102221121221221211112211121112121211212121221211222122212121112122121212211111111111111111111111111111", "positions_angstrom": [[2.544, 5.915, 10.16], [3.5, 1.666, 11.83], [4.958, 0.047, 10.044], [3.048, 6.274, 8.669], [1.005, 5.661, 12.314], [3.704, 4.766, 6.203], [3.866, 1.414, 7.714], [6.136, 9.685, 10.822], [7.953, 8.715, 14.07], [5.513, 8.206, 5.589], [6.857, 4.604, 12.289], [8.765, 9.824, 6.521], [5.03, 0.634, 8.531], [2.208, 0.648, 5.765], [3.47, 8.241, 13.481], [6.135, 9.979, 12.391], [5.609, 7.104, 9.249], [8.933, 6.004, 13.223], [8.679, 1.706, 9.981], [8.962, 6.721, 6.713], [5.681, 5.69, 10.006], [8.94, 5.704, 7.992], [10.147, 10.12, 5.677], [2.509, 5.732, 11.778], [7.987, 1.631, 8.508], [7.657, 6.452, 5.742], [0.04, 3.918, 9.15], [5.44, 9.821, 7.639], [5.764, 9.775, 6.032], [8.961, 4.293, 8.789], [3.257, 6.975, 12.513], [5.622, 6.93, 15.089], [0.878, 1.562, 8.907], [3.611, 1.467, 6.113], [2.461, 5.691, 5.6], [8.614, 7.204, 14.36], [8.666, 0.412, 7.711], [8.933, 0.322, 10.786], [1.766, 6.825, 7.847], [1.0, 0.002, 9.27], [6.324, 6.992, 7.786], [7.88, 4.352, 9.989], [3.711, 3.121, 11.128], [6.371, 1.542, 8.581], [6.106, 6.777, 6.181], [7.647, 9.976, 10.331], [8.414, 3.063, 7.859], [5.112, 5.533, 5.777], [1.89, 5.848, 18.906], [1.471, 6.856, 6.238], [6.042, 8.143, 10.381], [2.24, 10.31, 10.314], [4.819, 0.511, 5.437], [3.312, 4.35, 12.119], [8.879, 8.308, 7.118], [5.26, 3.288, 10.637], [3.632, 4.993, 7.824], [3.628, 3.132, 5.791], [6.516, 1.753, 13.797], [2.381, 8.341, 14.7], [2.669, 0.271, 11.831], [9.115, 4.419, 16.711], [1.202, 9.896, 6.183], [1.726, 8.403, 5.704], [6.431, 4.46, 10.77], [1.096, 9.805, 7.788], [4.09, 7.516, 8.867], [7.354, 10.024, 5.705], [8.98, 0.622, 12.388], [2.607, 3.183, 9.911], [1.01, 2.858, 9.87], [10.402, 6.494, 5.971], [4.085, 9.34, 24.129], [9.342, 9.335, 24.141], [5.232, 0.587, 24.563], [8.25, 2.259, 20.422], [4.976, 8.083, 14.158], [0.306, 2.335, 22.745], [1.069, 7.278, 16.916], [5.557, 5.839, 22.744], [5.228, 4.09, 24.558], [1.593, 7.465, 20.904], [4.081, 5.837, 24.128], [8.088, 2.335, 22.558], [5.426, 9.263, 17.334], [1.423, 0.587, 23.027], [1.822, 2.386, 18.779], [3.273, 5.931, 20.446], [2.586, 4.302, 16.73], [0.513, 7.572, 19.139], [0.308, 9.337, 22.746], [8.083, 5.839, 22.558], [7.048, 0.637, 20.988], [1.821, 9.256, 19.053], [9.466, 4.0, 20.62], [1.418, 7.586, 23.023], [0.41, 4.097, 19.265], [5.796, 4.087, 19.08], [6.995, 7.528, 20.984], [2.792, 0.592, 24.502], [3.171, 9.416, 20.531], [10.485, 7.582, 24.556], [8.36, 5.961, 20.46], [5.227, 7.588, 24.56], [9.368, 7.876, 20.283], [6.956, 4.054, 20.848], [8.046, 0.588, 24.52], [8.132, 2.754, 16.995], [4.082, 2.337, 24.131], [6.175, 10.177, 15.825], [2.831, 5.834, 22.54], [6.73, 9.39, 18.751], [1.419, 4.085, 23.024], [2.837, 9.348, 22.541], [7.208, 5.752, 18.847], [5.563, 9.34, 22.75], [7.733, 5.836, 16.896], [9.181, 3.41, 13.401], [2.788, 4.088, 24.497], [9.34, 2.333, 24.141], [0.303, 5.834, 22.741], [6.552, 4.124, 16.955], [8.042, 7.588, 24.514], [6.673, 4.088, 23.04], [10.485, 4.084, 24.559], [3.68, 7.889, 17.321], [2.835, 2.335, 22.54], [9.412, 0.367, 20.161], [2.789, 7.589, 24.492], [7.122, 2.439, 18.792], [7.818, 9.303, 20.39], [3.923, 0.203, 17.474], [9.337, 5.833, 24.14], [1.6, 0.677, 20.815], [8.042, 4.086, 24.514], [8.092, 9.345, 22.559], [3.205, 2.342, 20.398], [10.489, 0.584, 24.561], [0.516, 2.599, 11.393], [6.677, 0.588, 23.044], [9.881, 5.84, 18.96], [5.562, 2.337, 22.75], [6.672, 7.588, 23.041], [10.322, 7.614, 14.01], [10.452, 6.36, 13.056], [4.44, 5.853, 15.335], [4.158, 7.71, 20.391], [0.457, 0.451, 18.822], [4.338, 2.697, 18.538], [3.173, 1.991, 16.895], [1.671, 4.043, 20.839], [8.978, 7.229, 15.995], [1.279, 0.511, 17.064], [8.426, 1.421, 15.606], [9.707, 2.403, 18.557], [10.08, 9.196, 17.99], [4.204, 2.17, 15.45], [3.178, 6.093, 16.994], [0.075, 2.039, 13.382], [0.498, 8.722, 15.767], [4.17, 0.598, 20.43], [7.078, 6.28, 14.718], [4.446, 5.59, 18.62], [1.182, 2.388, 14.871], [10.323, 10.16, 14.931], [3.466, 9.572, 12.567], [10.217, 10.045, 10.166], [1.358, 0.522, 12.79], [8.201, 4.629, 12.945], [4.294, 4.096, 20.651], [7.255, 0.152, 14.075], [6.096, 7.424, 16.602]]}, "structure_after_r2SCAN": {"cell_angstrom": [10.5, 10.5, 30.0], "elements": "O O O Si O Si O Si O O O Si Si O Si O Si O O Si O O O Si Si O O O Si Si O Si O Si O Si O Si O Si O O Si O Si O O O O Si O O O O O O O O O O Si O Si O Si O O O O O Si O Hf Hf O Hf O O O O O O Hf O Hf Hf O Hf O Hf O O O O O Hf Hf Hf O O Hf O Hf O O O O Hf Hf O O O Hf O O O Hf O O Hf O O O Hf O O O O O O Hf O Hf O O O Hf O O Hf O O Hf O Be O O U O U O O O O O O O U U U O O O O O O O O Be O U O", "tags": "1110100110100011111010010000001110010101011001001011010100111100100011102221121221221211112211121112121211212121221211222122212121112122121212211111111111111111111111111111", "positions_angstrom": [[2.558, 5.885, 10.152], [3.491, 1.622, 11.822], [4.918, 0.013, 10.02], [3.048, 6.274, 8.669], [1.118, 5.655, 12.336], [3.704, 4.766, 6.203], [3.866, 1.414, 7.714], [6.091, 9.632, 10.755], [7.855, 8.604, 13.805], [5.513, 8.206, 5.589], [6.782, 4.503, 12.252], [8.765, 9.824, 6.521], [5.03, 0.634, 8.531], [2.208, 0.648, 5.765], [3.475, 8.184, 13.431], [6.028, 9.946, 12.319], [5.6, 7.062, 9.233], [8.923, 5.977, 12.932], [8.674, 1.678, 9.98], [8.962, 6.721, 6.713], [5.652, 5.633, 9.968], [8.94, 5.704, 7.992], [10.147, 10.12, 5.677], [2.599, 5.696, 11.757], [7.987, 1.631, 8.508], [7.657, 6.452, 5.742], [0.04, 3.918, 9.15], [5.44, 9.821, 7.639], [5.764, 9.775, 6.032], [8.961, 4.293, 8.789], [3.43, 6.924, 12.441], [5.642, 6.812, 14.952], [0.838, 1.536, 8.958], [3.611, 1.467, 6.113], [2.461, 5.691, 5.6], [8.527, 7.131, 14.078], [8.666, 0.412, 7.711], [8.905, 0.254, 10.7], [1.766, 6.825, 7.847], [0.982, -0.032, 9.264], [6.324, 6.992, 7.786], [7.888, 4.336, 9.999], [3.721, 3.069, 11.104], [6.371, 1.542, 8.581], [6.106, 6.777, 6.181], [7.602, 9.936, 10.28], [8.414, 3.063, 7.859], [5.112, 5.533, 5.777], [1.513, 5.687, 18.514], [1.471, 6.856, 6.238], [6.036, 8.077, 10.387], [2.206, 10.265, 10.328], [4.819, 0.511, 5.437], [3.382, 4.307, 12.1], [8.879, 8.308, 7.118], [5.249, 3.21, 10.565], [3.632, 4.993, 7.824], [3.628, 3.132, 5.791], [6.444, 1.671, 13.694], [2.319, 8.143, 14.59], [2.632, 0.25, 11.828], [9.248, 4.15, 16.749], [1.202, 9.896, 6.183], [1.726, 8.403, 5.704], [6.4, 4.399, 10.717], [1.096, 9.805, 7.788], [4.09, 7.516, 8.867], [7.354, 10.024, 5.705], [8.954, 0.571, 12.306], [2.59, 3.154, 9.92], [0.994, 2.852, 9.874], [10.402, 6.494, 5.971], [3.771, 9.172, 23.741], [9.028, 9.168, 23.754], [4.917, 0.419, 24.175], [7.932, 2.094, 20.03], [4.937, 8.115, 14.237], [-0.009, 2.167, 22.357], [0.921, 7.249, 16.67], [5.243, 5.671, 22.356], [4.914, 3.922, 24.171], [1.307, 7.311, 20.53], [3.767, 5.669, 23.741], [7.773, 2.168, 22.17], [5.295, 9.174, 16.931], [1.108, 0.419, 22.639], [1.509, 2.223, 18.323], [2.921, 5.688, 20.056], [2.326, 4.269, 16.291], [0.24, 7.448, 18.796], [-0.006, 9.169, 22.358], [7.769, 5.671, 22.17], [6.734, 0.5, 20.599], [1.574, 9.097, 18.705], [9.138, 3.932, 20.095], [1.103, 7.418, 22.635], [0.024, 3.999, 18.704], [5.515, 3.908, 18.709], [6.693, 7.386, 20.604], [2.477, 0.424, 24.114], [2.932, 9.164, 20.164], [10.17, 7.414, 24.169], [8.043, 5.878, 20.101], [4.913, 7.42, 24.172], [9.09, 7.732, 19.959], [6.628, 3.813, 20.473], [7.732, 0.42, 24.132], [8.013, 2.591, 16.644], [3.768, 2.169, 23.743], [6.398, 10.272, 15.781], [2.516, 5.666, 22.152], [6.343, 9.273, 18.505], [1.105, 3.917, 22.636], [2.522, 9.18, 22.154], [6.866, 5.576, 18.541], [5.248, 9.172, 22.362], [7.826, 5.698, 16.753], [9.169, 3.44, 13.299], [2.474, 3.921, 24.11], [9.025, 2.165, 23.753], [-0.012, 5.666, 22.353], [6.647, 4.072, 16.483], [7.728, 7.42, 24.127], [6.359, 3.92, 22.652], [10.17, 3.916, 24.171], [3.595, 7.72, 17.026], [2.521, 2.167, 22.153], [9.114, 0.185, 19.85], [2.474, 7.421, 24.104], [6.838, 2.29, 18.364], [7.548, 9.173, 20.051], [3.744, 0.053, 16.861], [9.023, 5.666, 23.752], [1.24, 0.552, 20.416], [7.727, 3.919, 24.126], [7.777, 9.177, 22.171], [2.886, 2.211, 19.981], [10.175, 0.416, 24.174], [0.511, 2.607, 11.422], [6.363, 0.421, 22.656], [9.453, 5.849, 18.45], [5.248, 2.17, 22.363], [6.358, 7.42, 22.653], [10.27, 7.634, 13.727], [10.438, 6.359, 12.828], [4.457, 5.73, 15.136], [3.861, 7.452, 20.04], [0.208, 0.305, 18.536], [4.025, 2.544, 18.11], [2.83, 1.835, 16.448], [1.356, 3.875, 20.376], [8.984, 7.073, 15.69], [1.062, 0.274, 16.721], [8.63, 1.486, 15.14], [9.41, 2.117, 18.272], [9.784, 9.105, 17.689], [3.944, 2.107, 15.085], [2.945, 6.006, 16.591], [-0.059, 1.965, 13.336], [0.372, 8.676, 15.494], [3.795, 0.425, 20.017], [7.064, 6.193, 14.456], [4.103, 5.364, 18.223], [1.127, 2.3, 14.855], [10.098, 10.056, 14.649], [3.403, 9.552, 12.593], [10.187, 9.969, 10.12], [1.311, 0.51, 12.779], [8.171, 4.595, 12.785], [4.015, 3.91, 20.276], [7.239, 0.086, 13.895], [6.169, 7.321, 16.423]]}, "run_times": ["melt and quench of 2 cells with the learned potential PET-MAD, 64 runs (172 atoms): 2,895 to 4,950 s each on 4 vCPUs (AMD EPYC, Intel Xeon).", "r²SCAN relaxation, 128 runs (172 atoms): 465 to 4,455 s each on 16 vCPUs (AMD EPYC, Intel Xeon).", "HSE06 single point, 4 runs (172 atoms): 569 to 924 s each on 16 vCPUs (AMD EPYC)."]}